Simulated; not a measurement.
{"material": "amorphous Nb₇₉Ti₂₁ oxide", "family": "optical oxide films and glasses", "design": {"base": "Nb", "second": "Ti", "second_percent": 21, "third": null, "third_percent": 0, "fourth": null, "fourth_percent": 0}, "nominal_atomic_percent": {"Nb": 23.27, "O": 70.54, "Ti": 6.19}, "method": "The learned potential PET-MAD-S 1.6 cooled 6 melts of about 101 atoms (starting temperature 3100 to 3500 K) at 68 to 78 K/ps, with its pressure corrected to DFT's, to 45% of their starting temperature, and then to 300 K in a few ps. r²SCAN+rVV10 then relaxed each glass's atoms and volume at 0 K. Springs kept the hot anions from pairing. So fast a quench leaves more disorder than a real glass has, and the composition may really crystallise or unmix. VASP then calculated the cells in r²SCAN+rVV10 at one k-point, without spin. A cell counts as relaxed if no force is over 0.15 eV/Å. A learned potential proposes how the ions follow a strain or a field, and directions in which it slides are pinned. That can leave one cell's modulus a fifth too high. The moduli are Voigt's averages, an upper bound. Neighbours are counted within 1.32 times the cation's usual distance to its three nearest anions, and their means are over the cations. The mean bond length averages each kind of bond's median. The formation energy is from the elements' crystals and molecules, whose runs had their own cutoff and k-meshes, with no correction. The electrons' responses are plain r²SCAN's. The spectrum is of independent electrons on a finer mesh, with the empty bands raised by HSE06's shift. Tauc's line is fitted where α is 30,000 to 200,000 per cm, and no gap is given where it ends well below the cells' lowest transitions. The index is at 633 nm, from ε∞ in a finite field, with that spectrum's dispersion.", "check_against_measurements": {"summary": "Against measurements on dense films and bulk glasses of oxides and oxynitrides, this method's mean error, and its root-mean-square error in a change, were: density 1% low and 5% (45 cases); Young's modulus 18% low and 21% (29 cases); index 1% high and 3% (34 cases); dielectric constant κ 3% low and 37% (76 cases); Tauc gap 13% low and 23% (31 cases, and 1 with no value). Over amorphous materials of all sorts, they were 1% high and 2% for 50 bond lengths, and 1% high and 13% for 53 coordination numbers. No formation energy or thermal conductivity was compared.", "properties": {"density": {"bar": "met", "least_change_taken_as_resolved": "12%"}, "Young's modulus": {"bar": "missed, with an error in a change of 21% (23% among films), against a bar of 11% and 64% for predicting no change", "least_change_taken_as_resolved": "26%"}, "refractive index": {"bar": "missed, with an error in a change of 4.1% among films, against a bar of 3.5% and 19% for predicting no change", "least_change_taken_as_resolved": "7%"}, "dielectric constant κ": {"bar": "missed, with an error in a change of 37% (45% among films), against a bar of 15% and 90% for predicting no change", "least_change_taken_as_resolved": "57%"}, "Tauc gap": {"bar": "missed, with an error in a change of 23%, against a bar of 9% and 39% for predicting no change", "least_change_taken_as_resolved": "26%"}, "mean bond length": {"bar": "missed, with an error in a change of 2.7% among films, against a bar of 2% and 22% for predicting no change", "least_change_taken_as_resolved": "4%"}, "mean coordination number": {"bar": "missed, with an error in a change of 13% (15% among films), against a bar of 10% and 69% for predicting no change", "least_change_taken_as_resolved": "17%"}}}, "density_g_per_cm3": {"mean": 4.304, "standard_error": 0.112, "cells": 6}, "youngs_modulus_gpa": {"mean": 74.728, "standard_error": 6.671, "cells": 6}, "refractive_index": {"mean": 2.192, "standard_error": 0.02, "cells": 4}, "static_dielectric_constant": {"mean": 26.095, "standard_error": 1.489, "cells": 4}, "tauc_gap_ev": {"mean": 4.141, "standard_error": 0.038, "cells": 4}, "mean_coordination": {"mean": 5.626, "standard_error": 0.067, "cells": 6}, "mean_bond_length_angstrom": {"mean": 1.956, "standard_error": 0.006, "cells": 6}, "formation_energy_ev_per_atom": {"mean": -2.918, "standard_error": 0.005, "cells": 6}, "reuss_lower_bound_on_youngs_modulus_gpa": 66.467, "neighbours": {"Nb": {"O": {"number": 5.627, "median_distance_angstrom": 1.962}}, "O": {"Nb": {"number": 1.862, "median_distance_angstrom": 1.962}, "Ti": {"number": 0.485, "median_distance_angstrom": 1.931}}, "Ti": {"O": {"number": 5.622, "median_distance_angstrom": 1.931}}}, "spectrum": {"note": "Near and below the gap it includes the defect states that so fast a quench leaves.", "photon_energy_ev": [3.1, 3.6, 4.1, 4.6, 5.1, 5.6, 6.1, 6.6, 7.1], "epsilon_2": [0.0, 0.0, 0.019, 0.965, 3.819, 5.724, 6.177, 5.72, 5.288]}, "notes_on_the_results": {"remarks": ["HSE06's highest filled and lowest empty levels at Γ, which may be a defect's, lie 4.12, 4.08, 4.22, 4.28 eV apart in the cells. It puts the six levels on each side of the gap 1.09 eV further apart, on average, than r²SCAN does.", "Tauc's line is fitted to the cells' mean r²SCAN spectrum of independent electrons, raised by that much, where α is 30,000 to 200,000 cm⁻¹. α first reaches 10,000 cm⁻¹ at 4.30 eV and 100,000 cm⁻¹ at 4.70 eV.", "The cells' own indices are 2.246, 2.175, 2.189, 2.155, and those cells' mean density is 4.140 g/cm³."]}, "run_times": ["melt and quench on the learned potential PET-MAD-S 1.6 (with VASP's single points, to correct its pressure), 6 runs (98 to 102 atoms): 8,250 to 10,316 s each on 4 vCPUs (AMD EPYC, Intel Xeon).", "r²SCAN+rVV10 relaxation in VASP, 6 runs (98 to 102 atoms): 716 to 2,489 s each on 16 vCPUs (AMD EPYC, Intel Xeon).", "r²SCAN response to a field in VASP, 4 runs (98 to 102 atoms): 3,733 to 5,244 s each on 16 vCPUs (AMD EPYC).", "r²SCAN response to a field in VASP (again, by damped steps, as the Born charges had missed their sum rule), 2 runs (102 atoms): 3,082 to 5,556 s each on 16 vCPUs (AMD EPYC, Intel Xeon).", "r²SCAN+rVV10 force constants in VASP, 4 runs (98 to 102 atoms): 794 to 1,407 s each on 16 vCPUs (AMD EPYC).", "r²SCAN+rVV10 elastic constants in VASP, 6 runs (98 to 102 atoms): 1,064 to 1,826 s each on 16 vCPUs (AMD EPYC, Intel Xeon).", "HSE06 levels in VASP, 4 runs (98 to 102 atoms): 271 to 445 s each on 16 vCPUs (AMD EPYC, Intel Xeon).", "r²SCAN optical spectrum in VASP, 4 runs (98 to 102 atoms): 836 to 1,315 s each on 16 vCPUs (AMD EPYC)."]}